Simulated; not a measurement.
{"material": "amorphous Al₆₈P₂₆Si₆ oxide", "family": "silicate glasses and oxynitrides", "design": {"base": "Al", "second": "Si", "second_percent": 6, "third": "P", "third_percent": 26, "fourth": null, "fourth_percent": 0, "nitrogen": 0}, "nominal_atomic_percent": {"Al": 24.37, "O": 64.16, "P": 9.32, "Si": 2.15}, "method": "One cell of this glass, which learned potentials quenched from the melt and DFT then relaxed. One cell's values scatter about the glass's. Springs kept the hot anions from pairing. So fast a quench leaves more disorder than a real glass has, and the composition may really crystallise or unmix. VASP then calculated the cells in r²SCAN+rVV10 at one k-point, without spin. A cell counts as relaxed if no force is over 0.15 eV/Å. A learned potential proposes how the ions follow a strain or a field, and directions in which it slides are pinned. That can leave one cell's modulus a fifth too high. The moduli are Voigt's averages, an upper bound. Neighbours are counted within 1.32 times the cation's usual distance to its three nearest anions, and their means are over the cations. The mean bond length averages each kind of bond's median. The formation energy is from the elements' crystals and molecules, whose runs had their own cutoff and k-meshes, with no correction. The electrons' responses are plain r²SCAN's. The spectrum is of independent electrons on a finer mesh, with the empty bands raised by HSE06's shift. Tauc's line is fitted where α is 30,000 to 200,000 per cm, and no gap is given where it ends well below the cells' lowest transitions. The index is at 633 nm, from ε∞ in a finite field, with that spectrum's dispersion.", "check_against_measurements": {"summary": "Against measurements on dense films and bulk glasses of oxides and oxynitrides, this method's mean error, and its root-mean-square error in a change, were: density 1% low and 5% (45 cases); Young's modulus 18% low and 21% (29 cases); index 1% high and 3% (34 cases); dielectric constant κ 3% low and 37% (76 cases); Tauc gap 13% low and 23% (31 cases, and 1 with no value). Over amorphous materials of all sorts, they were 1% high and 2% for 50 bond lengths, and 1% high and 13% for 53 coordination numbers. No formation energy or thermal conductivity was compared.", "properties": {"density": {"bar": "met", "least_change_taken_as_resolved": "12%"}, "Young's modulus": {"bar": "missed, with an error in a change of 21% (23% among films), against a bar of 11% and 64% for predicting no change", "least_change_taken_as_resolved": "26%"}, "refractive index": {"bar": "missed, with an error in a change of 4.1% among films, against a bar of 3.5% and 19% for predicting no change", "least_change_taken_as_resolved": "7%"}, "dielectric constant κ": {"bar": "missed, with an error in a change of 37% (45% among films), against a bar of 15% and 90% for predicting no change", "least_change_taken_as_resolved": "57%"}, "Tauc gap": {"bar": "missed, with an error in a change of 23%, against a bar of 9% and 39% for predicting no change", "least_change_taken_as_resolved": "26%"}, "mean bond length": {"bar": "missed, with an error in a change of 2.7% among films, against a bar of 2% and 22% for predicting no change", "least_change_taken_as_resolved": "4%"}, "mean coordination number": {"bar": "missed, with an error in a change of 13% (15% among films), against a bar of 10% and 69% for predicting no change", "least_change_taken_as_resolved": "17%"}}}, "atoms_in_the_cell": {"Al": 24, "O": 65, "P": 10, "Si": 2}, "density_g_per_cm3": 2.941, "youngs_modulus_gpa": 112.791, "mean_coordination": 4.444, "mean_bond_length_angstrom": 1.724, "formation_energy_ev_per_atom": -2.976, "static_dielectric_constant": 6.497, "refractive_index": 1.601, "tauc_gap_ev": 6.698, "bulk_modulus_gpa": 74.995, "shear_modulus_gpa": 45.141, "electronic_dielectric_constant": 2.533, "hse06_gap_between_levels_at_gamma_ev": 6.269, "failures": [], "structure_from_the_learned_potential": {"cubic_cell_side_angstrom": 10.506, "positions_angstrom": {"Al": [[4.162, 7.38, 9.327], [8.139, 9.86, 7.124], [6.235, 4.418, 6.766], [1.106, 6.758, 2.145], [7.709, 0.201, 2.235], [1.723, 1.189, 4.078], [3.456, 3.222, 7.875], [1.503, 0.083, 0.872], [1.301, 5.849, 9.306], [5.884, 8.662, 2.78], [7.232, 5.977, 9.136], [4.074, 5.451, 5.484], [9.358, 3.839, 5.824], [7.231, 3.028, 4.243], [8.892, 3.709, 0.184], [3.616, 4.712, 0.22], [5.592, 9.602, 5.606], [1.012, 3.264, 1.976], [8.915, 7.956, 3.589], [3.453, 1.997, 1.329], [9.482, 6.793, 0.526], [4.922, 10.503, 0.268], [6.113, 2.778, 1.767], [6.0, 3.184, 9.611]], "O": [[5.265, 10.28, 9.066], [10.153, 8.752, 4.584], [6.267, 0.258, 6.86], [1.943, 4.653, 7.779], [4.286, 3.733, 9.404], [5.78, 6.877, 9.298], [4.609, 5.463, 3.779], [3.047, 8.165, 8.17], [7.685, 9.034, 2.96], [9.209, 7.975, 9.741], [6.03, 10.022, 1.534], [7.651, 4.095, 5.761], [7.162, 1.844, 2.823], [9.326, 0.487, 3.236], [4.449, 4.198, 6.726], [5.928, 6.043, 6.068], [5.727, 2.632, 5.036], [9.482, 8.686, 7.305], [3.973, 9.418, 6.266], [6.494, 1.909, 8.55], [2.917, 6.759, 1.69], [9.253, 2.262, 9.676], [0.342, 1.02, 5.202], [1.162, 3.03, 3.826], [8.428, 5.511, 10.443], [8.971, 2.49, 4.653], [9.781, 7.238, 2.218], [1.825, 2.368, 8.319], [8.636, 0.121, 8.659], [8.096, 6.863, 4.669], [3.039, 6.041, 9.736], [3.18, 0.474, 0.449], [4.519, 2.28, 2.749], [5.146, 1.919, 0.454], [1.209, 5.081, 2.817], [3.21, 1.6, 4.841], [8.506, 0.267, 5.646], [1.652, 1.415, 2.143], [10.454, 4.919, 4.992], [4.965, 4.748, 1.372], [5.731, 8.128, 4.522], [5.403, 0.164, 4.236], [6.118, 6.804, 2.246], [6.729, 4.428, 8.46], [1.82, 9.894, 3.935], [4.215, 1.583, 7.624], [9.915, 3.5, 1.53], [6.665, 4.32, 2.965], [0.377, 6.865, 8.215], [0.172, 0.27, 10.266], [0.673, 6.347, 0.41], [8.372, 0.4, 0.618], [3.459, 6.963, 6.056], [7.141, 3.371, 0.436], [0.325, 4.252, 9.441], [4.048, 8.79, 2.643], [10.249, 3.306, 7.197], [8.399, 6.522, 7.9], [2.54, 3.518, 1.0], [1.624, 8.597, 6.085], [1.8, 8.882, 1.374], [2.459, 4.774, 5.058], [4.04, 8.52, 0.213], [1.557, 7.424, 3.808], [6.957, 8.564, 6.504]], "P": [[9.222, 0.757, 9.916], [9.434, 0.958, 4.668], [3.073, 8.278, 6.653], [0.887, 3.558, 8.173], [3.23, 8.237, 1.52], [1.16, 8.686, 4.548], [9.509, 7.535, 8.271], [5.497, 0.89, 8.032], [1.233, 4.523, 4.27], [5.594, 5.439, 2.639]], "Si": [[6.793, 7.283, 5.473], [4.701, 1.625, 4.283]]}}, "structure_relaxed_by_dft": {"cubic_cell_side_angstrom": 10.506, "positions_angstrom": {"Al": [[4.161, 7.38, 9.327], [8.134, 9.859, 7.128], [6.227, 4.405, 6.744], [1.109, 6.761, 2.14], [7.701, 0.202, 2.241], [1.725, 1.195, 4.081], [3.458, 3.22, 7.872], [1.498, 0.08, 0.878], [1.305, 5.851, 9.303], [5.89, 8.647, 2.77], [7.233, 5.967, 9.126], [4.068, 5.451, 5.478], [9.36, 3.848, 5.827], [7.243, 3.047, 4.235], [8.895, 3.704, 0.183], [3.615, 4.706, 0.217], [5.594, 9.606, 5.606], [1.011, 3.263, 1.971], [8.918, 7.958, 3.586], [3.455, 1.994, 1.337], [9.483, 6.791, 0.524], [4.917, 10.496, 0.273], [6.116, 2.78, 1.766], [6.0, 3.187, 9.61]], "O": [[5.256, 10.281, 9.07], [10.157, 8.755, 4.579], [6.276, 0.246, 6.877], [1.946, 4.656, 7.793], [4.285, 3.728, 9.401], [5.787, 6.882, 9.295], [4.612, 5.463, 3.777], [3.043, 8.155, 8.165], [7.685, 9.037, 2.969], [9.205, 7.965, 9.732], [6.027, 10.019, 1.54], [7.658, 4.113, 5.753], [7.158, 1.846, 2.828], [9.318, 0.491, 3.239], [4.437, 4.198, 6.72], [5.921, 6.037, 6.058], [5.736, 2.664, 5.042], [9.472, 8.678, 7.302], [3.98, 9.409, 6.27], [6.498, 1.9, 8.566], [2.921, 6.761, 1.691], [9.247, 2.254, 9.676], [0.34, 1.017, 5.194], [1.168, 3.032, 3.822], [8.434, 5.504, 10.432], [8.966, 2.485, 4.672], [9.783, 7.244, 2.214], [1.826, 2.368, 8.314], [8.641, 0.11, 8.666], [8.097, 6.86, 4.659], [3.041, 6.04, 9.739], [3.177, 0.468, 0.462], [4.517, 2.293, 2.756], [5.143, 1.916, 0.461], [1.204, 5.081, 2.808], [3.206, 1.618, 4.857], [8.513, 0.259, 5.649], [1.65, 1.412, 2.148], [10.454, 4.914, 4.98], [4.961, 4.748, 1.371], [5.732, 8.135, 4.517], [5.407, 0.19, 4.259], [6.114, 6.803, 2.242], [6.717, 4.423, 8.445], [1.823, 9.899, 3.943], [4.232, 1.586, 7.618], [9.907, 3.489, 1.536], [6.667, 4.328, 2.955], [0.372, 6.857, 8.209], [0.163, 0.265, 10.278], [0.675, 6.353, 0.406], [8.359, 0.399, 0.62], [3.459, 6.966, 6.046], [7.141, 3.375, 0.434], [0.328, 4.246, 9.452], [4.053, 8.784, 2.646], [10.256, 3.324, 7.198], [8.4, 6.509, 7.889], [2.539, 3.513, 0.998], [1.628, 8.594, 6.08], [1.806, 8.883, 1.381], [2.454, 4.785, 5.043], [4.041, 8.518, 0.214], [1.558, 7.428, 3.803], [6.957, 8.558, 6.501]], "P": [[9.215, 0.751, 9.924], [9.431, 0.956, 4.67], [3.074, 8.273, 6.65], [0.888, 3.561, 8.179], [3.234, 8.238, 1.523], [1.163, 8.687, 4.545], [9.507, 7.527, 8.263], [5.504, 0.887, 8.041], [1.232, 4.525, 4.26], [5.588, 5.439, 2.634]], "Si": [[6.792, 7.277, 5.467], [4.701, 1.65, 4.3]]}}, "run_times": ["melt and quench on the learned potential PET-MAD-S 1.6 (with VASP's single points, to correct its pressure), 6 runs (100 to 103 atoms): 4,596 to 6,628 s each on 4 vCPUs (AMD EPYC).", "r²SCAN+rVV10 relaxation in VASP, 6 runs (100 to 103 atoms): 215 to 692 s each on 16 vCPUs (AMD EPYC).", "r²SCAN response to a field in VASP, 4 runs (100 to 101 atoms): 647 to 1,241 s each on 16 vCPUs (AMD EPYC).", "r²SCAN response to a field in VASP (again, by damped steps, as the Born charges had missed their sum rule) (100 atoms): 1,807 s on 16 vCPUs (AMD EPYC).", "r²SCAN+rVV10 force constants in VASP, 4 runs (100 to 101 atoms): 383 to 622 s each on 16 vCPUs (AMD EPYC).", "r²SCAN+rVV10 elastic constants in VASP, 6 runs (100 to 103 atoms): 695 to 1,130 s each on 16 vCPUs (AMD EPYC).", "HSE06 levels in VASP, 4 runs (100 to 101 atoms): 101 to 162 s each on 16 vCPUs (AMD EPYC, Intel Xeon).", "r²SCAN optical spectrum in VASP, 4 runs (100 to 101 atoms): 386 to 721 s each on 16 vCPUs (AMD EPYC)."]}